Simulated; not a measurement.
{"formula": "ZrCoGa", "space_group": "P-62m", "property": "shifts of the vibrations at Γ with pressure", "method": {"name": "harmonic modes at Γ, from force constants by displacements in r²SCAN, in cells with 2% less and more volume, with the shape and atoms relaxed, in the same magnetic order", "program": "The DFT code, with our own scripts for the modes and their slopes", "known_error": "In our only test on a metal, Sb, the slope was nearly twice the measured one, while in 14 insulators without moments, half of 62 measured slopes, all under 10 cm⁻¹ per GPa, were met within 0.4."}, "notes": ["A Grüneisen parameter is −d ln ν/d ln V, and a slope is that times the frequency over the bulk modulus, both at zero pressure and 0 K.", "In our tests, two codes' Grüneisen parameters differed by up to 0.15 for lines above 170 cm⁻¹, and mostly by up to 0.4 for those from 90 to 150, and none under 90 was compared. For a line near 90 cm⁻¹ that pressure softens fast, they were −5.9 and −4.4.", "In our tests on 20 non-magnetic metals in r²SCAN, 1.5 times the k-points along each axis changed the highest line's Grüneisen parameter by 3% or less in 18, and by 10 and 14% in the other two.", "The magnetic order lowers the symmetry, and so splits some lines. Their means are given.", "The k-points can move a metal's low modes far: in our tests a denser mesh raised one by half in one metal, and made a large imaginary one real in another.", "The remaining notes are on the crystal's structure and ground state.", "r²SCAN puts the magnetic metals Cr, Fe and Co too low in energy beside many of their compounds, so one that has been made can seem unstable, most of all where that element is among its competing phases.", "r²SCAN can give a metal moments that are too large, or that the real one lacks, and can choose the wrong order."], "caution": "Some of these results are doubtful; see the notes after them.", "values": {"highest_mode_slope_cm-1_per_GPa": 3.1, "highest_mode_gruneisen_parameter": 1.85, "least_gruneisen_parameter_of_modes_from_50_cm-1": 1.2, "modes": [{"frequency_cm-1": 115, "symmetry": "A1′", "allowed_in": "Raman", "gruneisen_parameter": 1.8, "slope_cm-1_per_GPa": 1.5, "kinetic_energy_and_motion": "Zr 66%, Ga 34%"}, {"frequency_cm-1": 130, "symmetry": "A2′", "allowed_in": "neither Raman nor infrared", "gruneisen_parameter": 1.8, "slope_cm-1_per_GPa": 1.7, "kinetic_energy_and_motion": "Ga 63%, Zr 37%"}, {"frequency_cm-1": 137, "symmetry": "E′", "allowed_in": "Raman and infrared", "gruneisen_parameter": 1.4, "slope_cm-1_per_GPa": 1.4, "kinetic_energy_and_motion": "Ga 40%, Co 35%, Zr 25%"}, {"frequency_cm-1": 146, "symmetry": "E″", "allowed_in": "Raman", "gruneisen_parameter": 1.8, "slope_cm-1_per_GPa": 1.8, "kinetic_energy_and_motion": "Zr 62%, Ga 38%"}, {"frequency_cm-1": 156, "symmetry": "E′", "allowed_in": "Raman and infrared", "gruneisen_parameter": 1.9, "slope_cm-1_per_GPa": 2.0, "kinetic_energy_and_motion": "Zr 60%, Ga 26%"}, {"frequency_cm-1": 161, "symmetry": "A2″", "allowed_in": "infrared", "gruneisen_parameter": 1.2, "slope_cm-1_per_GPa": 1.4, "kinetic_energy_and_motion": "Co 56%, Ga 27%, Zr 17%"}, {"frequency_cm-1": 169, "symmetry": "E″", "allowed_in": "Raman", "gruneisen_parameter": 1.6, "slope_cm-1_per_GPa": 1.9, "kinetic_energy_and_motion": "Ga 62%, Zr 38%"}, {"frequency_cm-1": 186, "symmetry": "A1″", "allowed_in": "neither Raman nor infrared", "gruneisen_parameter": 1.43, "slope_cm-1_per_GPa": 1.9, "kinetic_energy_and_motion": "Co 100%"}, {"frequency_cm-1": 198, "symmetry": "E′", "allowed_in": "Raman and infrared", "gruneisen_parameter": 1.55, "slope_cm-1_per_GPa": 2.1, "kinetic_energy_and_motion": "Co 74%, Zr 25%"}, {"frequency_cm-1": 203, "symmetry": "A2″", "allowed_in": "infrared", "gruneisen_parameter": 1.9, "slope_cm-1_per_GPa": 2.7, "kinetic_energy_and_motion": "Co 69%, Zr 29%"}, {"frequency_cm-1": 206, "symmetry": "E′", "allowed_in": "Raman and infrared", "gruneisen_parameter": 1.88, "slope_cm-1_per_GPa": 2.7, "kinetic_energy_and_motion": "Co 53%, Zr 27%, Ga 20%"}, {"frequency_cm-1": 213, "symmetry": "E′", "allowed_in": "Raman and infrared", "gruneisen_parameter": 1.7, "slope_cm-1_per_GPa": 2.5, "kinetic_energy_and_motion": "Co 57%, Ga 30%"}, {"frequency_cm-1": 214, "symmetry": "A2″", "allowed_in": "infrared", "gruneisen_parameter": 2.14, "slope_cm-1_per_GPa": 3.2, "kinetic_energy_and_motion": "Co 49%, Ga 40%"}, {"frequency_cm-1": 233, "symmetry": "A2′", "allowed_in": "neither Raman nor infrared", "gruneisen_parameter": 1.89, "slope_cm-1_per_GPa": 3.1, "kinetic_energy_and_motion": "Zr 63%, Ga 37%"}, {"frequency_cm-1": 234, "symmetry": "A1′", "allowed_in": "Raman", "gruneisen_parameter": 1.89, "slope_cm-1_per_GPa": 3.1, "kinetic_energy_and_motion": "Ga 66%, Zr 34%"}, {"frequency_cm-1": 240, "symmetry": "E′", "allowed_in": "Raman and infrared", "gruneisen_parameter": 1.85, "slope_cm-1_per_GPa": 3.1, "kinetic_energy_and_motion": "Ga 51%, Co 40%"}], "bulk_modulus_GPa": 143, "percent_change_of_axes_for_1_percent_of_volume": {"a": 0.29, "c": 0.43}}, "structure": {"cell": {"a": 7.006, "c": 3.277}, "sites": [["Zr", "3f", 0.3998, 0, 0], ["Co", "1a", 0, 0, 0], ["Co", "2d", "1/3", "2/3", 0.5], ["Ga", "3g", 0.7348, 0, 0.5]], "relaxed_in": "r²SCAN", "starting_structure": "a calculated one from the Materials Project"}, "ground_state": {"method": "r²SCAN", "program": "dft", "energy_above_hull_meV_per_atom": 5, "magnetic_order": "ferrimagnetic", "kind_of_order_is_decided_in_this_method": false}, "notes_on_the_results": {"notes": ["If it's really a metal, free electrons largely hide the infrared lines.", "A separate calculation of its harmonic spectrum, by frozen waves, found no imaginary mode at its own wavevectors.", "The remaining notes are on the crystal's structure and ground state.", "The magnetic order is undecided, since most of the net moment is that of Co spins, alone or in chains or layers, on which the other spins' couplings largely cancel, and no order was obtained that differs only in that these alternate."]}, "run_times": {"this_property": ["r²SCAN relaxation in a fixed cell, 7 runs (9 atoms, 735 k-points, spin-polarised): from 25 s (2 steps) to 37 s (3 steps) on 16 vCPUs (AMD EPYC), summing to 3.4 min.", "r²SCAN finite-difference Γ-point phonons with their ground state, 3 runs (9 atoms, 735 k-points, spin-polarised): 12 to 20 min each on 16 vCPUs (AMD EPYC), summing to 47 min.", "Together these used 13 vCPU-hours."]}}